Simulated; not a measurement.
{"formula": "ScTe2", "space_group": "Cmcm", "property": "band gap", "method": {"name": "HSE06, without phonons or spin–orbit coupling, but for the values that name the coupling", "program": "dft", "known_error": "In our tests HSE06 closed several narrow gaps, of up to 0.3 eV, and an optical one of 0.75 eV. A zero can also be false where the real crystal has a lower symmetry."}, "notes": ["The calculation keeps the crystal's symmetry, so it could miss a gap that needs orbitals or charges to order, or atoms to pair."], "values": {"band_gap_eV": 0.0, "band_gap_with_spin_orbit_eV": 0.0}, "structure": {"cell": {"a": 4.149, "b": 15.018, "c": 5.723}, "sites": [["Sc", "4c", 0, 0.1759, 0.25], ["Te", "4c", 0, 0.5335, 0.25], ["Te", "4c", 0, 0.8146, 0.25]], "relaxed_in": "r²SCAN+rVV10", "starting_structure": "a calculated one from the Alexandria database"}, "ground_state": {"method": "r²SCAN+rVV10", "program": "dft", "energy_above_hull_meV_per_atom": 64, "band_gap_eV": 0.0, "band_gap_with_spin_orbit_eV": 0.0, "magnetic_order": "none"}, "notes_on_the_results": {"notes": ["The valence and conduction bands overlap, by at least 0.33 eV.", "When HSE06 is made self-consistent with spin–orbit coupling, any gap is still under 0.05 eV.", "The remaining notes are on the crystal's structure and ground state.", "Another structure of this formula, one from Alexandria in space group Immm, lies 7 meV per atom below the crystal."]}, "run_times": {"this_property": ["HSE06 single point with band energies (6 atoms, 135 k-points, bands at 11 k-points): 25 s on 16 vCPUs (AMD EPYC).", "HSE06+SOC single point with band energies (6 atoms, 135 k-points, bands at 3 k-points): 2.9 min on 16 vCPUs (AMD EPYC).", "Together these used 53 vCPU-minutes."]}}